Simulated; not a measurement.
{"formula": "ZrPdZn2", "space_group": "Pmmn", "property": "relaxed structure and formation energy", "method": {"name": "r²SCAN", "program": "dft", "known_error": "On alloys and other crystals with few anions or none in our tests, it missed measured formation enthalpies by 0.05 eV per atom and volumes by 1.5% on average. Its competing phases and elements may have used any of our builds. Put on one zero, their energies agreed within 0.13 meV per atom in nine of ten, but about one magnetic run in fifty ended in another state."}, "notes": ["A learned potential took the relaxation's first steps, and DFT finished it. No distortion of lower symmetry was looked for, except any that an order of spins or orbitals brings, so the crystal may be unstable against one.", "The hull is built from a list of measured and predicted phases of these elements, in the same method. Most of those were relaxed by a learned potential and then loosely by DFT, which in a few left the potential's cell as it was.", "In our tests the cohesive energies of 22 transition metals missed by 0.4 eV per atom on average, and a compound carries its elements' errors in proportion.", "The states at the Fermi level are averaged over about 0.1 eV.", "The formation energy is relative to ω-Zr (lower in r²SCAN than its usual form), fcc Pd (ferromagnetic in r²SCAN, unlike the real metal; the moments lower that metal by about 10 meV per Pd atom) and hcp Zn.", "Our list of phases has no other structure of this formula, so none was compared."], "values": {"formation_energy_eV_per_atom": -0.48, "energy_above_hull_meV_per_atom": 40, "cohesive_energy_eV_per_atom": 3.66, "band_gap_eV": 0.0, "states_at_fermi_level_per_eV_per_atom": 0.27, "unenhanced_sommerfeld_coefficient_mJ_per_K2_per_mol_of_atoms": 0.64, "density_g_per_cm3": 8.57, "volume_Å3_per_atom": 15.9, "magnetic_order": "none", "dimensions_of_bonding": 3, "is_polar": false, "nearest_neighbours_Å": {"Pd–Zn": 2.65, "Zr–Zn": 2.76}, "neighbours": {"Zr": "8 Zn (2 at 2.76, 2 at 2.79 and 4 at 2.80 Å) and 4 Pd (2 at 2.81 and 2 at 3.09 Å) [anticuboctahedron]", "Pd": "8 Zn (2 at 2.65, 2 at 2.79 and 4 at 2.83 Å) and 4 Zr (2 at 2.81 and 2 at 3.09 Å) [anticuboctahedron]", "Zn": "4 Pd (1 at 2.65, 1 at 2.79 and 2 at 2.83 Å), 4 Zr (1 at 2.76, 1 at 2.79 and 2 at 2.80 Å) and 4 Zn (2 at 2.77, 1 at 2.98 and 1 at 3.20 Å) [anticuboctahedron]"}, "lowest_mixture_of_other_formulas": [{"formula": "ZrZn2", "space_group": "Fd-3m", "share_of_atoms": 0.5, "formation_energy_eV_per_atom": -0.374, "structure_is_from": "the Materials Project"}, {"formula": "ZrPd2Zn", "space_group": "Pmmn", "share_of_atoms": 0.333, "formation_energy_eV_per_atom": -0.7, "structure_is_from": "OQMD"}, {"formula": "PdZn", "space_group": "P4/mmm", "share_of_atoms": 0.167, "formation_energy_eV_per_atom": -0.596, "structure_is_from": "the Materials Project"}], "energy_above_that_mixture_meV_per_atom": 40}, "structure": {"origin_choice": 2, "cell": {"a": 4.527, "b": 6.186, "c": 4.542}, "sites": [["Zr", "2a", 0.25, 0.25, 0.1716], ["Pd", "2b", 0.25, 0.75, 0.1942], ["Zn", "4e", 0.25, 0.5088, 0.6758]], "relaxed_in": "r²SCAN", "before_relaxation": {"source": "a calculated one from the Alexandria database", "space_group": "Pmmn", "origin_choice": 2, "cell": {"a": 4.567, "b": 6.238, "c": 4.59}, "sites": [["Zr", "2a", 0.25, 0.25, 0.1755], ["Pd", "2b", 0.25, 0.75, 0.1959], ["Zn", "4e", 0.25, 0.5067, 0.6802]]}}, "notes_on_the_results": {"notes": ["No lower state came from starting with parallel spins.", "Its electrons could fill whole bands, but these overlap the next by at least 1.04 eV."]}, "run_times": {"relaxation_and_ground_state": ["The learned potential PET-MAD, first guess at the structure, which DFT may not use (8 atoms): 13 s on 4 vCPUs (Intel Xeon).", "r²SCAN single point, 5 runs (8 atoms): from 8 s (240 k-points, light settings) to 16 s (672 k-points) on 4 vCPUs (AMD EPYC), summing to 58 s.", "r²SCAN relaxation (8 atoms, 294 k-points, 7 steps): 9 s on 16 vCPUs (AMD EPYC).", "r²SCAN single point with band energies (8 atoms, 350 k-points, bands at 300 k-points): 7 s on 16 vCPUs (AMD EPYC).", "Together these used 9.0 vCPU-minutes."]}}